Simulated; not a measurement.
{"formula": "Pt2RhS4", "space_group": "Imma", "property": "electric field gradients and quadrupole couplings", "method": {"name": "r²SCAN", "program": "dft", "known_error": "In our tests on 74 crystals, 83 quadrupole couplings of various elements lay typically 10% from the measured ones, and within 25% four times in five, though small ones can be far off."}, "notes": ["The gradients are for atoms at rest. Vzz is the tensor's principal value of largest size. A coupling is the size of eQVzz/h, for the isotope's tabulated quadrupole moment Q (Stone, IAEA, INDC(NDS)-0833, 2021). A site's number counts its element's sites in the structure's order.", "Spin–orbit coupling is left out, which can move the gradients at and beside Pt. In our tests it moved some heavy elements' by next to nothing, and Bi's in Bi₂Se₃ by over half."], "caution": "Some of these results are doubtful; see the notes after them.", "structure": {"cell": {"a": 7.068, "b": 6.986, "c": 9.932}, "sites": [["Pt", "4c", 0.25, 0.25, 0.25], ["Pt", "4e", 0, 0.25, 0.6221], ["Rh", "4a", 0, 0, 0], ["S", "8h", 0, 0.0172, 0.2388], ["S", "8i", 0.2271, 0.25, 0.0086]], "relaxed_in": "r²SCAN", "starting_structure": "a guess, made by putting other elements into another crystal's structure, and relaxing or resizing it with learned potentials"}, "values": {"sites": {"Pt1": {"Vzz_1e21_V_per_m2": null}, "Pt2": {"Vzz_1e21_V_per_m2": null}, "Rh": {"Vzz_1e21_V_per_m2": -4.41, "asymmetry": 0.16}, "S1": {"Vzz_1e21_V_per_m2": -4.52, "asymmetry": 0.47, "Vzz_axis": "at 68° to its shortest bond (to Pt)", "isotope": "33S", "quadrupole_coupling_size_MHz": 7.58, "highest_NQR_line_MHz": 3.93}, "S2": {"Vzz_1e21_V_per_m2": 4.39, "asymmetry": 0.71, "Vzz_axis": "at 39° to its shortest bond (to Pt)", "isotope": "33S", "quadrupole_coupling_size_MHz": 7.37, "highest_NQR_line_MHz": 3.98}}}, "ground_state": {"method": "r²SCAN", "program": "dft", "energy_above_hull_meV_per_atom": 100, "magnetic_order": "none"}, "notes_on_the_results": {"notes": ["In 10²¹ V/m², Vzz comes out as −8.24 (asymmetry 0.13) at Pt1 and −0.61 (asymmetry 0.35) at Pt2. That isn't given as a value, since it's what is left of large parts that cancel, on which our codes have disagreed.", "By Löwdin's projections, S1's p orbital along the axis of Vzz holds 1.51 electrons, and the two across it 1.45 each on average; S2's p orbital along the axis of Vzz holds 1.43 electrons, and the two across it 1.49 each on average. These counts move charge from anions to cations, so they compare only between sites with like neighbours, and to about 0.03 electron. In our tests an imbalance of under 0.2 electron followed the gradient poorly.", "At Rh, a coarser mesh of k-points may change the gradient by up to a quarter, or by 0.04 × 10²¹ V/m² where it is small."]}, "run_times": {"this_property": ["r²SCAN single point with electric field gradients, 2 runs (14 atoms): 12 s (9×9×9 k-mesh) and 12 s (7×7×7 k-mesh) on 16 vCPUs.", "r²SCAN single point (14 atoms, 7×7×7 k-mesh): 15 s on 16 vCPUs (Intel Xeon).", "Together these used 10 vCPU-minutes."]}}